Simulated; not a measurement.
{"formula": "NaFeS2", "space_group": "C2/m", "property": "refractive index and optical absorption", "method": {"name": "r²SCAN+rVV10 by independent particles, moved to HSE06's gap, without excitons, local fields, phonons or spin–orbit coupling", "program": "dft", "known_error": "We have no test on magnets, and in our tests on 54 other crystals with direct gaps over 1.2 eV, it missed the refractive index measured below the gap by 3% on average."}, "notes": ["In a magnet one shift for all transitions is crude, and those within an ion's own shell, which colour many such crystals, are missing.", "HSE06 can open a false gap in a magnetic chalcogenide, pnictide or intermetallic compound of V, Cr, Fe, Co or Ni that is really a metal, or make a real gap far too wide: in one of our tests three times the measured one.", "The onsets share the error of HSE06's gap. In our tests on 44 magnetic insulators of 3d metals, HSE06 missed the measured gap, mostly an edge of absorption, by 0.7 eV on average, and was usually too wide.", "Coordinates of k are in the reciprocal axes of the conventional cell.", "The remaining notes are on the crystal's structure and ground state.", "Another structure of this formula, one from our own calculations in space group P-1, lies 21 meV per atom below the crystal.", "Without a U, the gap in r²SCAN+rVV10 of a compound with moments on an open d shell can be several times too narrow.", "r²SCAN+rVV10 can choose the wrong magnetic order, or give one to a crystal that really has none."], "structure": {"cell": {"a": 11.972, "b": 5.321, "c": 6.045, "beta": 114.41}, "sites": [["Na", "4i", 0.1891, 0, 0.7576], ["Fe", "4g", 0, 0.2511, 0], ["S", "4i", 0.1394, 0, 0.2662], ["S", "4i", 0.4131, 0, 0.1781]], "relaxed_in": "r²SCAN+rVV10", "starting_structure": "a calculated one from the Materials Project"}, "values": {"refractive_index_at_long_wavelengths": 2.36, "electronic_permittivity": 5.58, "refractive_index_at_589_nm": 2.63, "refractive_index_at_589_nm_by_polarisation": {"nearly perpendicular to the ab plane": 2.41, "at 4° from a": 2.61, "along b": 2.86}, "birefringence_at_long_wavelengths": 0.332, "birefringence_at_589_nm": 0.445, "abbe_number": null, "onset_of_direct_absorption_at_1_per_μm_eV": 2.66, "onset_above_band_gap_eV": 0.18, "onset_of_direct_absorption_at_10_per_μm_eV": 2.94, "direct_absorption_at_589_nm_per_μm": 0, "efficiency_of_an_ideal_solar_cell_0.5_μm_thick_by_direct_absorption_percent": 8.6}, "ground_state": {"method": "r²SCAN+rVV10", "program": "dft", "energy_above_hull_meV_per_atom": 45, "magnetic_order": "antiferromagnetic"}, "notes_on_the_results": {"notes": ["Every transition is moved up by 1.19 eV, which makes the least direct gap 2.65 eV, as in HSE06. The band gap in HSE06 is 2.48 eV, and without phonons nothing is absorbed between the two.", "The transition across r²SCAN+rVV10's least direct gap, at a point near k = (0, 0.46, 0), is weak: its Kane energy 2|p|²/m is 0.05 eV, as a mean over polarisations. No transition at that point up to 3.0 eV higher has a mean Kane energy of 1 eV.", "Some polarisation reaches 1 per μm at 2.65 eV, and at 2.75 eV all of them do, a spread of 0.10 eV. The first polarisation lies perpendicular to the bc plane and the last at 8° from c, 83° apart.", "Up to 10 eV, the mean ε₂, smoothed, has peaks of 9.5 at 3.3 eV, 7.2 at 4.0 eV and 4.3 at 5.5 eV.", "The mean index rises by 0.3467 from 656 to 486 nm, for an Abbe number of 4.7, which doesn't count, since the crystal absorbs at or near those wavelengths.", "Sunlight (AM1.5G) offers 6.5 mA/cm² above the band gap of 2.48 eV, of which a film 500 nm thick on a mirror, with no reflection at its front, absorbs 4.3 by direct transitions. With only the radiative loss of a perfect absorber with that gap, a film's efficiency would be 8.6%.", "The remaining notes are on the crystal's structure and ground state.", "The crystal's relaxation began in space group I222 with 8 atoms in the primitive cell, and didn't keep that symmetry."]}, "run_times": {"this_property": ["HSE06 single point with band energies (8 atoms, 48 k-points, bands at 6 k-points, spin-polarised): 47 s on 16 vCPUs (AMD EPYC).", "r²SCAN+rVV10 single point with independent-particle optics, 2 runs (8 atoms, 245 k-points, spin-polarised): 37 s (1 k-point for the optics, 23 empty bands) and 3.2 min (44 empty bands) on 16 vCPUs (AMD EPYC).", "Together these used 74 vCPU-minutes."]}}